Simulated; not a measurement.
{"formula": "CaMnO3", "space_group": "R-3", "property": "orbital make-up of the electronic states", "method": {"name": "r²SCAN+U (U = 1.7 eV on Mn), with Löwdin's projections of the states", "program": "our DFT code", "known_error": "In our tests on eleven compounds of Cr to Ni, VASP's U, which acts on other orbitals than our DFT code's, gave the d states 1 to 9 points more of the valence edge, in one made the lowest empty state another band's, and moved the d states' centre up by up to 0.4 eV and the anion's p down by up to 0.6 in the five where those were compared, while another choice of orbitals often changes a share by 10 to 60% of itself."}, "notes": ["Our DFT code projects the states on free atoms' orbitals, made orthogonal by Löwdin's method, and our own script averages over energy, so counts and shares are approximate.", "A shell's centre is the mean energy of the middle 80% of its filled states, over all its element's atoms, and its marks are the means around their 10% and 90% points. Its count includes its share of the bonds, so a formally empty shell has one too.", "What a shell has below the lowest energy that is counted, as in the 2s bands of N, O and F, is left out, so its count can be short.", "Energies are from the valence-band top, and states are counted down to −12 eV. A shell may have gaps between its marks, so its centre is a mean and needn't be a level. Weight in a distant band can pull a mark far out, and the centre too.", "The U lowers the filled states of the shell that it acts on and raises the empty ones, so these figures depend on its size.", "The shares of the highest filled and the lowest empty state are means over any states that are degenerate with them. Those within 0.3 eV can differ, since a flatter band nearby can outweigh that state.", "The rest of the states lies in shells that aren't named, such as most elements' outer s, or in no orbital, as between the atoms. Most metals' empty p shells aren't projected on, so their neighbours' counts and shares take in part of that weight.", "The empty d shell of Ca is projected on for the shares, and not for the counts.", "The d shell of Ca is wide enough to take in part of the neighbours' states, so its weight in the filled states can be too high.", "The remaining notes are on the crystal's structure and ground state.", "In our tests on oxides, the gap in r²SCAN with a U missed measured ones by 0.5 eV on average, and was about as often too wide as too narrow.", "r²SCAN+U can choose the wrong magnetic order, or give one to a crystal that really has none."], "caution": "The crystal's structure or ground state is in some doubt; see the notes after the results.", "values": {"filled_shells": {"Mn 3d": {"electrons_per_atom": 4.8, "centre_eV": -3.39, "lower_mark_eV": -5.0, "upper_mark_eV": -0.8}, "O 2p": {"electrons_per_atom": 5.1, "centre_eV": -2.17, "lower_mark_eV": -4.5, "upper_mark_eV": -0.5}}, "shares_within_0.3_eV_of_the_valence_band_top_percent": {"O 2p": 79, "Mn 3d": 16, "Ca 3d": 3, "the rest": 2}, "shares_within_0.3_eV_of_the_conduction_band_bottom_percent": {"Mn 3d": 55, "O 2p": 35, "Ca 3d": 4, "the rest": 6}, "shares_of_the_highest_filled_state_percent": {"O 2p": 84, "Mn 3d": 13, "Ca 3d": 2, "the rest": 2}, "shares_of_the_lowest_empty_state_percent": {"Mn 3d": 57, "O 2p": 33, "Ca 3d": 4, "the rest": 6}}, "structure": {"cell": {"a": 5.159, "c": 15.006}, "sites": [["Ca", "6c", 0, 0, 0.1341], ["Mn", "6c", 0, 0, 0.3381], ["O", "18f", 0.0115, 0.3972, 0.9286]], "relaxed_in": "r²SCAN+U (U = 1.7 eV on Mn)", "starting_structure": "a calculated one from the Open Quantum Materials Database"}, "ground_state": {"method": "r²SCAN+U", "program": "our DFT code", "energy_above_hull_meV_per_atom": 52, "magnetic_order": "antiferromagnetic"}, "notes_on_the_results": {"notes": ["The remaining notes are on the crystal's structure and ground state.", "Another structure of this formula, one from the Materials Project in space group Pnma, lies 40 meV per atom below the crystal."]}, "run_times": {"this_property": ["Our DFT code, r²SCAN+U single point with density of states, 2 runs (10 atoms, 6×6×6 k-mesh, 13×13×13 k-mesh for the density of states, spin-polarised): 65 to 94 s each on 16 vCPUs (Intel Xeon).", "Of these, the runs added for the analysis of the shells (methods run: r²SCAN+U) used 25 vCPU-minutes.", "Of these, the runs added for the analysis of the band edges (methods run: r²SCAN+U) used 17 vCPU-minutes.", "A calculation may also rest on runs that weren't added for it."]}}